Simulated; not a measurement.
{"formula": "CuWO4", "space_group": "P-1", "property": "a calculation that gave no result", "of": {"calculation": "a search for hops in a learned potential", "settings": {"ion": "O", "by": "interstitial"}}, "method": {"name": "a search for hops in a learned potential, for the crystal as relaxed in r²SCAN", "program": "UPET 0.3.1, and the DFT code"}, "notes": ["The remaining notes are on the crystal's structure and ground state.", "r²SCAN can choose the wrong magnetic order, or give one to a crystal that really has none."], "caution": "The crystal's structure or ground state is in some doubt; see the notes after the results.", "structure": {"cell": {"a": 4.72, "b": 4.874, "c": 5.874, "alpha": 87.78, "beta": 82.03, "gamma": 86.96}, "sites": [["Cu", "2i", 0.0065, 0.2476, 0.3447], ["W", "2i", 0.4779, 0.2551, 0.8279], ["O", "2i", 0.2348, 0.9036, 0.3806], ["O", "2i", 0.2491, 0.4297, 0.649], ["O", "2i", 0.2832, 0.9485, 0.911], ["O", "2i", 0.2858, 0.4289, 0.1206]], "relaxed_in": "r²SCAN", "starting_structure": "a measured one from the Crystallography Open Database"}, "ground_state": {"method": "r²SCAN", "program": "dft", "energy_above_hull_meV_per_atom": 4, "magnetic_order": "antiferromagnetic"}, "notes_on_the_results": {"notes": ["No barrier is given for interstitial O, since the search in the learned potential failed to reach the saddle of a hop that may decide the barrier. So DFT had no sound path to calculate. The search ran in the learned potential PET-OMat, in a supercell of 96 atoms that repeats every 10.4 Å, with the crystal's lattice held. The interstitial and its saddles were then relaxed again in a cell of 288 atoms (13.2 Å), whose energies are given. The potential has no notion of charge. The interstitial can rest in several forms. Form A is at (0.15, 0.93, 0.29), with 1 Cu at 1.86 Å, 1 W at 2.01 Å and 1 O at 1.44 Å. Form B, which is 0.02 eV higher, is at (0.38, 0.34, 0.54), with 1 W at 1.96 Å and 1 O at 1.45 Å. Form C, which is 0.03 eV higher, is at (0.19, 0.27, 0.66), with 1 W at 1.96 Å and 1 O at 1.44 Å. Form D, which is 0.09 eV higher, is at (0.57, 0.02, 0.56), with 1 W at 2.02 Å and 1 O at 1.46 Å. Energies are counted from the interstitial's lowest form. The interstitial's lowest hops are one from form A to form D, of 1.13 Å, with its saddle at 0.21 eV; one from form B to form C, in which 2 atoms move together, by 0.92 and 0.84 Å, at 0.38 eV; one from form A to form B, of 2.21 Å, at 1.00 eV; one from form A to form D, in which 2 atoms move, but not in step, by 2.74 and 2.23 Å, at 1.07 eV; one from form A to form D, in which 2 atoms move, but not in step, by 2.60 and 2.12 Å, at 1.09 eV. Of 40 candidate hops, 8 were followed to a saddle. As the potential relaxes them, without DFT, the hops that it followed to a saddle cross the crystal along c at 1.07 eV, which is at best an upper limit. That figure doesn't count as a value. Halfway along, and roughly relaxed by the potential in the smaller cell, 2 hops whose saddles weren't reached lie at 0.09 eV and 0.19 eV. The search broke down there, so that is no result. Their bands had their highest images at 1.32 eV and 1.12 eV when given up, which is no result either. Every barrier, place, length and energy here, but the perfect crystal's, comes from structures that the learned potential relaxed and DFT didn't. Fixed settings of the search for hops, unless a run says otherwise: BFGS relaxes the defect's forms to 0.015 eV/Å or for 150 steps, whichever comes first. Each hop is first relaxed halfway along, in up to 5 of the roomiest ways past the atoms in between. Only hops that may bear on a barrier, and a few more, get a band, by one of those ways. Another way gets one only if its middle lies below that band's top, so a lower way can be missed. A band starts with 5 to 9 images between its ends, and has springs of 1 eV/Å² and the improved tangent. FIRE moves it to 0.3 eV/Å or for 25 steps, and then, with its top image climbing and looser limits for the others, to 0.04 eV/Å or for 80 steps. A band that passes a resting place is split there. A top image that hasn't settled is then moved on its own, by BFGS. A hop is given up if its ends relax to other places, if over 0.12 eV/Å is left on its top image, or if an atom jumps over 2.2 Å between images. In a larger cell BFGS relaxes each form and saddle to 0.01 eV/Å or for 110 steps, with a saddle kept from moving along its unstable mode, or along its band if none is found. It counts as lost there if its fastest atom's distance to one of its 4 nearest neighbours changes by over 0.3 Å. Any band still running 120 minutes into the search is stopped, and so is any relaxation at 180 minutes. Fixed settings of the denser bands in PET-OMat: up to 12 hops that still have no saddle, and may decide the easiest path or the barrier that was asked for, get such bands from two starts, and keep the lower. Those have 7 to 35 images between their ends, whatever number the run has set, and springs of 5 eV/Å². FIRE moves them whole for up to 250 steps, and only then do their top images climb, by BFGS. They are given up 220 minutes into the search, and in this potential the search's other two limits on time are 180 minutes longer than usual. Within one search, any second potential only recalculates the energies, with no atom moved, and its figures aren't given here.", "The remaining notes are on the crystal's structure and ground state.", "Without a U, the gap in r²SCAN of a compound with moments on an open d shell can be several times too narrow."]}, "run_times": {"this_calculation": ["The learned potential PET-OMat, relaxations and nudged elastic bands for an interstitial's hops, then single points of the smaller cell in MACE-MPA-0 (97 atoms, at least 8 paths, minima and saddles relaxed again with 289 atoms): 4.2 h on 16 vCPUs (AMD EPYC)."]}}